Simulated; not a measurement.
{"formula": "Al2O3", "space_group": "R-3c", "property": "sound speeds, the Debye temperature, and rough estimates of the thermal conductivity", "method": {"name": "Christoffel's equation for sound, starting from the crystal as relaxed in AM05", "program": "VASP 6.6.1", "run_in": "AM05", "by_quantity": ["Debye temperature, longitudinal speed of sound, transverse speed of sound: AM05, from the elastic constants"], "in_general": "The elastic constants, from strained cells in the ground state's own method, give the speeds and the Debye temperature. Cahill's model gives the conductivity of a glass, and Slack's formula a rough one for the crystal, with no scattering calculated and the anharmonicity guessed from Poisson's ratio. In our test on 51 measured crystals, with r²SCAN's elastic constants, Slack's was typically off by a factor of 2.6, either way. The ground state's own program gives the stresses. Our own scripts fit the elastic constants to them, and apply the published formulas."}, "values": {"longitudinal_sound_speed_of_a_polycrystal_in_km/s": 10.64, "shear_sound_speed_of_a_polycrystal_in_km/s": 6.25, "Debye_mean_of_the_sound_speeds_in_km/s": 6.92, "highest_sound_speed_in_any_direction_in_km/s": 10.98, "lowest_sound_speed_in_any_direction_in_km/s": 5.73, "acoustic_impedance_of_a_polycrystal_in_MRayl": 42.0, "Debye_temperature_from_the_elastic_constants_in_K": 1006, "least_lattice_thermal_conductivity_at_300_K_by_Cahill's_model_in_W/(m_K)": 1.79, "lattice_thermal_conductivity_at_300_K_by_Slack's_formula_in_W/(m_K)": 47.8}, "structure": {"cell": {"a": 4.776, "c": 13.027}, "sites": [["Al", "12c", 0, 0, 0.1481], ["O", "18e", 0.3059, 0, 0.25]], "relaxed_in": "AM05", "starting_structure": "a measured one from the Crystallography Open Database"}, "notes_on_the_results": {"notes": ["Sound, from the elastic constants by VASP's AM05: in a polycrystal 10.64 km/s lengthwise and 6.25 in shear, from a bulk modulus of 241 GPa, a shear modulus of 154 GPa and a density of 3.95 g/cm³. Its acoustic impedance is 42.0 MRayl.", "The three waves' speeds in km/s are 10.88, 6.54 and 5.73 along a; 10.87, 6.00 and 6.00 along c. Over all directions they range from 5.73 to 10.98.", "Debye temperature: 1006 K, from a mean speed of 6.92 km/s, which is over the single crystal's directions and weights the slowest waves most.", "Cahill's model gives 1.79 W/(m K) at 300 K for the conductivity that its lattice would have as a glass, which is roughly the least that it could have.", "Slack's formula gives 48 W/(m K) at 300 K, for 10 atoms in the primitive cell and a Grüneisen parameter of 1.44, which is only guessed from Poisson's ratio, 0.24. No scattering of phonons was calculated."]}, "run_times": {"this_calculation": ["The learned potential PET-OMat, finite-difference Hessian to precondition DFT's relaxation, 4 runs (10 atoms): 10 s each on 4 vCPUs (AMD EPYC), summing to 40 s.", "VASP, AM05 relaxation in a fixed cell for the elastic constants, 4 runs (10 atoms, 6×6×6 k-mesh, 2 steps): 41 to 73 s each on 16 vCPUs, summing to 3.7 min.", "Together these used 61 vCPU-minutes."]}}